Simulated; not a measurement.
{"formula": "MgFeP2O7", "space_group": "P-1", "property": "orbital make-up of the electronic states", "method": {"name": "r²SCAN+U (U = 2.5 eV on Fe), with Löwdin's projections of the states", "program": "our DFT code", "known_error": "In our tests on eleven compounds of Cr to Ni, VASP's U, which acts on other orbitals than our DFT code's, gave the d states 1 to 9 points more of the valence edge, in one made the lowest empty state another band's, and moved the d states' centre up by up to 0.4 eV and the anion's p down by up to 0.6 in the five where those were compared, while another choice of orbitals often changes a share by 10 to 60% of itself."}, "notes": ["Our DFT code projects the states on free atoms' orbitals, made orthogonal by Löwdin's method, and our own script averages over energy, so counts and shares are approximate.", "A shell's centre is the mean energy of the middle 80% of its filled states, over all its element's atoms, and its marks are the means around their 10% and 90% points. Its count includes its share of the bonds, so a formally empty shell has one too.", "Energies are from the valence-band top, and states are counted down to −12 eV. A shell may have gaps between its marks, so its centre is a mean and needn't be a level. Weight in a distant band can pull a mark far out, and the centre too.", "The U lowers the filled states of the shell that it acts on and raises the empty ones, so these figures depend on its size.", "The shares of the highest filled and the lowest empty state are means over any states that are degenerate with them. Those within 0.3 eV can differ, since a flatter band nearby can outweigh that state.", "The rest of the states lies in shells that aren't named, such as most elements' outer s, or in no orbital, as between the atoms. Most metals' empty p shells aren't projected on, so their neighbours' counts and shares take in part of that weight.", "The remaining notes are on the crystal's structure and ground state.", "In our tests on oxides, the gap in r²SCAN with a U missed measured ones by 0.5 eV on average, and was about as often too wide as too narrow.", "r²SCAN+U can choose the wrong magnetic order, or give one to a crystal that really has none."], "caution": "Some of these results are doubtful; see the notes after them.", "values": {"filled_shells": {"Fe 3d": {"electrons_per_atom": 6.2, "centre_eV": -3.17, "lower_mark_eV": -6.0, "upper_mark_eV": -0.2}, "P 3p": {"electrons_per_atom": 1.0, "centre_eV": -6.9, "lower_mark_eV": -10.2, "upper_mark_eV": -3.9}, "O 2p": {"electrons_per_atom": 5.1, "centre_eV": -4.54, "lower_mark_eV": -8.1, "upper_mark_eV": -2.1}}, "shares_within_0.3_eV_of_the_valence_band_top_percent": {"Fe 3d": 92, "O 2p": 6, "the rest": 1}, "shares_within_0.3_eV_of_the_conduction_band_bottom_percent": {"Fe 3d": 91, "O 2p": 3, "P 3p": 1, "the rest": 5}, "shares_of_the_highest_filled_state_percent": {"Fe 3d": 92, "O 2p": 6, "the rest": 1}, "shares_of_the_lowest_empty_state_percent": {"Fe 3d": 80, "O 2p": 3, "the rest": 16}}, "structure": {"cell": {"a": 5.495, "b": 6.365, "c": 7.343, "alpha": 82.12, "beta": 86.42, "gamma": 72.25}, "sites": [["Mg", "2i", 0.1707, 0.3442, 0.3487], ["Fe", "2i", 0.2384, 0.8435, 0.8028], ["P", "2i", 0.2763, 0.8016, 0.3879], ["P", "2i", 0.3067, 0.3182, 0.908], ["O", "2i", 0.1092, 0.649, 0.4314], ["O", "2i", 0.1245, 0.0422, 0.3309], ["O", "2i", 0.1406, 0.549, 0.8294], ["O", "2i", 0.1918, 0.1356, 0.8887], ["O", "2i", 0.3892, 0.3145, 0.1029], ["O", "2i", 0.4319, 0.7201, 0.2084], ["O", "2i", 0.4577, 0.7785, 0.544]], "relaxed_in": "r²SCAN+U (U = 2.5 eV on Fe)", "starting_structure": "a calculated one from the Materials Project"}, "ground_state": {"method": "r²SCAN+U", "program": "our DFT code", "energy_above_hull_meV_per_atom": 0, "magnetic_order": "antiferromagnetic"}, "notes_on_the_results": {"notes": ["What a shell has below the lowest energy that is counted, as in the 2s bands of N, O and F, is left out, so its count can be short. That limit may run through a band here, so the marks and centres of P 3p may depend on it.", "The remaining notes are on the crystal's structure and ground state.", "The electrons with a U may settle in several states, and this is the lowest that a search found in this cell."]}, "run_times": {"this_property": ["Our DFT code, r²SCAN+U single point with density of states (44 atoms, 48 k-points, 384-point k-mesh for the density of states, spin-polarised): 3.0 min on 16 vCPUs (AMD EPYC)."]}}